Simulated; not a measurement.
{"formula": "C16H16Cl4N2O6U", "space_group": "P-1", "property": "relaxed structure and formation energy", "method": {"name": "r²SCAN+rVV10", "program": "dft", "known_error": "On molecular and organic crystals with hydrogen in our tests, none with a Hubbard U, it put 14 formation energies 0.1 eV per atom below their measured enthalpies, and made volumes 5% too small, on average. Its competing phases and elements may have used any of our builds. Put on one zero, their energies agreed within 0.13 meV per atom in nine of ten, but about one magnetic run in fifty ended in another state."}, "notes": ["The values with spin–orbit coupling rest on a further run, with no atom moved. All the others leave it out. With Pa to Cm we haven't tested the coupling's effect on the formation energy against measurement, and it can differ much between functionals and between programs.", "The hull is built from a list of measured and predicted phases of these elements, in the same method. Most of those were relaxed by a learned potential and then loosely by DFT, which in a few left the potential's cell as it was.", "In our tests the cohesive energies of Th to Cm missed by up to 1 eV per atom.", "The formation energy leaves out zero-point energy, which matters with so much hydrogen, and in our tests those of compounds rich in N–H bonds lay 0.06 to 0.19 eV per atom below their measured enthalpies.", "The cohesive energy is relative to free atoms, and not to free molecules.", "An organic compound can lie far above the hull and still keep, since its bonds change only over high barriers.", "The groups are judged by their atoms' distances, and leave out bonds to metals.", "A label such as H1 counts that element's sites, in the structure's order.", "Our list of phases has no other structure of this formula, so none was compared.", "Uranium has no stable isotope, so this crystal is radioactive.", "In a crystal of molecules, the gap in r²SCAN+rVV10 was typically 35 to 45% narrower than by G₀W₀ in our tests.", "With spin–orbit coupling a gap in r²SCAN+rVV10 is usually too narrow, so it needn't be nearer the real one than the gap without."], "structure": {"cell": {"a": 7.877, "b": 8.317, "c": 9.25, "alpha": 67.62, "beta": 71.18, "gamma": 77.89}, "sites": [["N", "2i", 0.3811, 0.7844, 0.34], ["H", "2i", 0.0731, 0.5462, 0.8694], ["H", "2i", 0.1265, 0.3777, 0.4285], ["H", "2i", 0.1785, 0.8556, 0.5187], ["H", "2i", 0.1972, 0.3825, 0.6625], ["H", "2i", 0.2981, 0.8279, 0.2643], ["H", "2i", 0.3735, 0.767, 0.7074], ["H", "2i", 0.4106, 0.2854, 0.8362], ["H", "2i", 0.4534, 0.3963, 0.1318], ["U", "1a", 0, 0, 0], ["C", "2i", 0.1789, 0.4415, 0.1125], ["C", "2i", 0.268, 0.3679, 0.3636], ["C", "2i", 0.3142, 0.3992, 0.2033], ["C", "2i", 0.3168, 0.8004, 0.4879], ["C", "2i", 0.3346, 0.3333, 0.6165], ["C", "2i", 0.3947, 0.3186, 0.4616], ["C", "2i", 0.4265, 0.7497, 0.5901], ["C", "2i", 0.4492, 0.28, 0.7147], ["O", "2i", 0.0129, 0.4175, 0.2016], ["O", "2i", 0.0607, 0.2118, 0.9516], ["O", "2i", 0.224, 0.4936, 0.9626], ["Cl", "2i", 0.0226, 0.0651, 0.6883], ["Cl", "2i", 0.3463, 0.8727, 0.9688]], "relaxed_in": "r²SCAN+rVV10", "before_relaxation": {"source": "a measured one from the Crystallography Open Database", "space_group": "P-1", "cell": {"a": 8.067, "b": 8.634, "c": 9.253, "alpha": 67.99, "beta": 71.99, "gamma": 77.57}, "sites": [["N", "2i", 0.3792, 0.7924, 0.3407], ["H", "2i", 0.0477, 0.5405, 0.8651], ["H", "2i", 0.1549, 0.3788, 0.4162], ["H", "2i", 0.2048, 0.8519, 0.5206], ["H", "2i", 0.232, 0.3715, 0.6525], ["H", "2i", 0.3091, 0.8259, 0.2785], ["H", "2i", 0.3878, 0.7644, 0.6907], ["H", "2i", 0.4212, 0.2794, 0.816], ["H", "2i", 0.4281, 0.38, 0.1539], ["U", "1a", 0, 0, 0], ["C", "2i", 0.1743, 0.4371, 0.1188], ["C", "2i", 0.2729, 0.3637, 0.3641], ["C", "2i", 0.3108, 0.3905, 0.2095], ["C", "2i", 0.3198, 0.8068, 0.4873], ["C", "2i", 0.3456, 0.3254, 0.616], ["C", "2i", 0.3988, 0.312, 0.4633], ["C", "2i", 0.4285, 0.7551, 0.5883], ["C", "2i", 0.458, 0.2715, 0.7131], ["O", "2i", 0.0149, 0.4309, 0.1976], ["O", "2i", 0.064, 0.199, 0.9542], ["O", "2i", 0.2261, 0.4794, 0.9686], ["Cl", "2i", 0.0215, 0.0648, 0.6892], ["Cl", "2i", 0.3354, 0.8677, 0.9725]]}}, "values": {"formation_energy_eV_per_atom": -0.582, "energy_above_hull_meV_per_atom": 194, "cohesive_energy_eV_per_atom": 5.0, "band_gap_eV": 2.64, "gap_is_direct": true, "least_direct_gap_eV": 2.64, "density_g_per_cm3": 2.24, "volume_Å3_per_atom": 11.73, "magnetic_order": "none", "formation_energy_with_spin_orbit_eV_per_atom": -0.584, "band_gap_with_spin_orbit_eV": 2.36, "least_direct_gap_with_spin_orbit_eV": 2.36, "covalent_groups_of_non_metals_per_formula_unit": {"C8H8NO2": 2}, "dimensions_of_bonding": 0, "is_polar": false, "nearest_neighbours_Å": {"H–O": 1.02, "N–H": 1.03, "H–C": 1.08, "C–O": 1.23, "C–C": 1.34, "U–O": 1.77, "H–Cl": 2.45}, "neighbours": {"N": "1 H at 1.03 Å and 2 C at 1.34 and 1.35 Å (C–N–C 123°)", "H1": "1 O at 1.02 Å, facing 1 O at 1.58 Å (O–H···O 174°)", "H2, H3, H4, H6, H7 and H8": "1 C at 1.08 Å", "H5": "1 N at 1.03 Å, facing 1 Cl at 2.45 Å (N–H···Cl 131°)", "U": "2 O at 1.77 Å (180° apart) and 4 Cl at 2.68 Å [UO₂Cl₄ octahedron, uneven bonds, angles 87 to 93°]", "C1": "2 O at 1.23 and 1.31 Å (124° apart) and 1 C at 1.47 Å", "C2, C3, C5 and C7": "1 H at 1.08 Å and 2 C at 1.34 to 1.47 Å (C–C–C 119 to 125°)", "C4 and C8": "1 H at 1.08 Å, 1 N at 1.34 to 1.35 Å and 1 C at 1.37 to 1.38 Å (N–C–C 119 to 120°)", "C6": "3 C (2 at 1.40 and 1 at 1.45 Å)", "O1": "1 H at 1.02 Å and 1 C at 1.31 Å", "O2": "1 U at 1.77 Å", "O3": "1 C at 1.23 Å", "Cl1 and Cl2": "1 H at 2.45 to 2.52 Å (bonded to another atom) and 1 U at 2.68 Å"}, "lowest_mixture_of_other_formulas": [{"formula": "C", "share_of_atoms": 0.35}, {"formula": "(H3O)Cl·2H2O", "space_group": "Cc", "share_of_atoms": 0.279, "formation_energy_eV_per_atom": -1.036, "structure_is_from": "the Materials Project"}, {"formula": "NH4Cl", "space_group": "P-43m", "share_of_atoms": 0.267, "formation_energy_eV_per_atom": -0.706, "structure_is_from": "the Materials Project"}, {"formula": "UO2Cl", "space_group": "Cmcm", "share_of_atoms": 0.073, "formation_energy_eV_per_atom": -3.098, "structure_is_by_analogy": true}, {"formula": "CO2", "space_group": "Pa-3", "share_of_atoms": 0.017, "formation_energy_eV_per_atom": -1.384, "structure_is_from": "the Materials Project"}, {"formula": "U5O12Cl", "space_group": "Pmma", "share_of_atoms": 0.014, "formation_energy_eV_per_atom": -3.433, "structure_is_from": "the Materials Project"}], "energy_above_that_mixture_meV_per_atom": 194}, "measured": ["Measured at 298 K: a = 8.067 Å, b = 8.634 Å, c = 9.253 Å, α = 67.99°, β = 71.99° and γ = 77.57° (Deifel and Cahill, CrystEngComm, 2009; COD 7201432). The relaxed volume is 6.5% smaller. In the measured cell, the relaxed fractional coordinates put every atom but H within 0.12 Å of its measured place, and every H within 0.28 Å. A measured place of H is often rough, above all where it was found with X-rays, which hardly see H and put it too near the atom that it is bonded to.", "Measured: volume 12.55 Å³/atom (298 K, diffraction)."], "notes_on_the_results": {"notes": ["DFT reaches this structure both by itself and after a learned potential has taken the relaxation's first steps. No distortion of lower symmetry was looked for, except any that an order of spins or orbitals brings, so the crystal may be unstable against one.", "Its volume ends 7% smaller than in the measured structure from which it began. The calculation leaves out thermal and zero-point expansion.", "The strongest bonds, judged by their lengths, form separate C₈H₈O₂N and UO₂Cl₄ groups, and the shortest contact between those is H–O at 1.58 Å. That joins two of one kind of part, and not parts of different kinds. Between atoms other than H it is O–O at 2.59 Å.", "The formation energy is relative to N₂ molecules, H₂ molecules, α-U, graphite, O₂ molecules and Cl₂ molecules.", "No moments survive from a start with parallel spins.", "The band gap is direct, at the zone-boundary point k = (0, 0.5, 0). The conduction bands are as low at a point near k = (0.19, −0.39, 0.21), to within 0.01 eV. Here k is in the reciprocal axes of the conventional cell."]}, "run_times": {"relaxation_and_ground_state": ["The learned potential PET-OMat, first guess at the structure, which DFT may not use (45 atoms): 29 s on 4 vCPUs (AMD EPYC).", "r²SCAN+rVV10 single point, 3 runs (45 atoms): from 10 s (12 k-points) to 24 s (3×3×3 k-mesh, spin-polarised) on 16 vCPUs (Intel Xeon), summing to 54 s.", "r²SCAN+rVV10 relaxation, unconverged (45 atoms, 3×3×3 k-mesh, 30 steps): 9.1 min on 16 vCPUs (Intel Xeon).", "r²SCAN+rVV10 relaxation, 4 runs (45 atoms): from 60 s (18 k-points, 2 steps) to 2.4 min (12 k-points, 10 steps) on 16 vCPUs (Intel Xeon), summing to 7.2 min.", "r²SCAN+rVV10 single point with band energies, 2 runs (45 atoms, 18 k-points): 13 s (bands at 22 k-points) and 28 s (bands at 89 k-points) on 16 vCPUs (Intel Xeon).", "r²SCAN+rVV10+SOC single point with band energies, 2 runs (45 atoms, 12 k-points): 20 s (bands at 13 k-points) and 46 s (with a search for the band edges over many further k-points) on 16 vCPUs (Intel Xeon).", "Together these used 5.1 vCPU-hours."]}}